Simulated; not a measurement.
{"series": "on β-Si₃N₄(0001) with 6.0 NH₂ and 6.0 NH per nm²: first HfL₄ binds at N–H and loses L as HL; then NH₃ replaces the grafted group's L with NH₂, releasing HL; and in this step NH₃ replaces the grafted group's L with NH₂, releasing HL", "what_changes": "the ligand L", "about": "These values are gathered from the members' own records, and the series may have further members that aren't given here. A pair of members is compared in the methods that have both. The methods disagree on it if two put it in opposite orders, each by more than any stated margin, and it's otherwise too close to tell if one is within that margin. Signs are counted likewise. A percentage is null where the mean size is within the margin. Agreement between methods doesn't show that they're right.", "quantities": [{"quantity": "the barrier from the lowest earlier minimum on the surface to the saddle, in eV", "methods_and_checks": ["Plane-wave PAW DFT on slabs in the DFT code, with no zero-point terms. A learned potential proposed the structures, r²SCAN+rVV10 converged them, and any other method is a single point on those. This sort of step missed our check against measurements. Against 4 measured apparent activation energies, of silanes with silica's OH and of water with Al–CH₃, with zero-point terms added, r²SCAN+rVV10 was off by 0.27 eV on average (31% of their mean size), and too low in 2. On the same structures the error was 0.26 eV (30%) in HSE06-D3(BJ), 0.28 eV (33%) in rev-vdW-DF2, 0.48 eV (56%) in RPBE. Of 5 differences over 0.3 eV between those cases, r²SCAN+rVV10 had the right sign in 3, and was off by 0.45 eV (55%) on average. One reference was measured in supercritical CO₂, and one is our slope through two measured rates. No barrier of a metal precursor, or on a nitride, was checked. As a rough test of energies, one molecule's ligand exchanges in r²SCAN+rVV10 released this share of a whole cycle's measured heat, which includes the film's condensation: 72% for Al₂O₃. RPBE has no dispersion term, so can put a state that dispersion binds, as it does a large adsorbed molecule, far too high. The methods' agreement is therefore also counted without it."], "members": [{"member": "Cl", "note": "Its own record lists a doubt. Its barrier is out of a deeper well, in which a bond has already changed.", "r²SCAN+rVV10": 1.16, "HSE06-D3(BJ)": 1.22, "rev-vdW-DF2": 1.13, "RPBE": 1.1, "ωB97M-V": 1.25}, {"member": "NEtMe", "r²SCAN+rVV10": 0.87, "HSE06-D3(BJ)": 0.88, "rev-vdW-DF2": 0.82, "RPBE": 0.49, "ωB97M-V": 1.02}, {"member": "NMe₂", "r²SCAN+rVV10": 0.8, "HSE06-D3(BJ)": 0.81, "rev-vdW-DF2": 0.74, "RPBE": 0.72, "ωB97M-V": 0.92}], "agreement": {"margin": 0.03, "all methods but RPBE": {"on_each_member's_sign": {"agree": 3, "disagree": 0}, "on_each_pair's_order": {"agree": 3, "disagree": 0}}, "all methods": {"on_each_member's_sign": {"agree": 3, "disagree": 0}, "on_each_pair's_order": {"agree": 2, "disagree": 1}}, "HSE06-D3(BJ) against r²SCAN+rVV10": {"on_each_member's_sign": {"agree": 3, "disagree": 0}, "on_each_pair's_order": {"agree": 3, "disagree": 0}, "mean_difference": 0.0267, "mean_absolute_difference_as_percent_of_the_mean_size": 2.8, "mean_absolute_difference_in_changes_between_members_as_percent_of_their_mean_size": 13.9}, "rev-vdW-DF2 against r²SCAN+rVV10": {"on_each_member's_sign": {"agree": 3, "disagree": 0}, "on_each_pair's_order": {"agree": 3, "disagree": 0}, "mean_difference": -0.0467, "mean_absolute_difference_as_percent_of_the_mean_size": 4.9, "mean_absolute_difference_in_changes_between_members_as_percent_of_their_mean_size": 8.3}, "ωB97M-V against r²SCAN+rVV10": {"on_each_member's_sign": {"agree": 3, "disagree": 0}, "on_each_pair's_order": {"agree": 3, "disagree": 0}, "mean_difference": 0.12, "mean_absolute_difference_as_percent_of_the_mean_size": 12.7, "mean_absolute_difference_in_changes_between_members_as_percent_of_their_mean_size": 16.7}, "RPBE against r²SCAN+rVV10": {"on_each_member's_sign": {"agree": 3, "disagree": 0}, "on_each_pair's_order": {"agree": 2, "disagree": 1}, "mean_difference": -0.173, "mean_absolute_difference_as_percent_of_the_mean_size": 18.4, "mean_absolute_difference_in_changes_between_members_as_percent_of_their_mean_size": 88.9}}}, {"quantity": "the largest rise on the whole way from the reactants to the products, any desorption included, in eV", "methods_and_checks": ["Plane-wave PAW DFT on slabs in the DFT code, with no zero-point terms. A learned potential proposed the structures, r²SCAN+rVV10 converged them, and any other method is a single point on those. This sort of step missed our check against measurements. Against 4 measured apparent activation energies, of silanes with silica's OH and of water with Al–CH₃, with zero-point terms added, r²SCAN+rVV10 was off by 0.27 eV on average (31% of their mean size), and too low in 2. On the same structures the error was 0.26 eV (30%) in HSE06-D3(BJ), 0.28 eV (33%) in rev-vdW-DF2, 0.48 eV (56%) in RPBE. Of 5 differences over 0.3 eV between those cases, r²SCAN+rVV10 had the right sign in 3, and was off by 0.45 eV (55%) on average. One reference was measured in supercritical CO₂, and one is our slope through two measured rates. No barrier of a metal precursor, or on a nitride, was checked. As a rough test of energies, one molecule's ligand exchanges in r²SCAN+rVV10 released this share of a whole cycle's measured heat, which includes the film's condensation: 72% for Al₂O₃. RPBE has no dispersion term, so can put a state that dispersion binds, as it does a large adsorbed molecule, far too high. The methods' agreement is therefore also counted without it."], "members": [{"member": "Cl", "note": "Its own record lists a doubt. Its barrier is out of a deeper well, in which a bond has already changed.", "r²SCAN+rVV10": 1.99, "HSE06-D3(BJ)": 2.06, "rev-vdW-DF2": 1.91, "RPBE": 1.51, "ωB97M-V": 1.9}, {"member": "NEtMe", "r²SCAN+rVV10": 1.04, "HSE06-D3(BJ)": 0.96, "rev-vdW-DF2": 0.88, "RPBE": 0.49, "ωB97M-V": 1.07}, {"member": "NMe₂", "r²SCAN+rVV10": 0.93, "HSE06-D3(BJ)": 0.84, "rev-vdW-DF2": 0.78, "RPBE": 0.72, "ωB97M-V": 0.93}], "agreement": {"margin": 0.03, "all methods but RPBE": {"on_each_member's_sign": {"agree": 3, "disagree": 0}, "on_each_pair's_order": {"agree": 3, "disagree": 0}}, "all methods": {"on_each_member's_sign": {"agree": 3, "disagree": 0}, "on_each_pair's_order": {"agree": 2, "disagree": 1}}, "HSE06-D3(BJ) against r²SCAN+rVV10": {"on_each_member's_sign": {"agree": 3, "disagree": 0}, "on_each_pair's_order": {"agree": 3, "disagree": 0}, "mean_difference": -0.0333, "mean_absolute_difference_as_percent_of_the_mean_size": 6.1, "mean_absolute_difference_in_changes_between_members_as_percent_of_their_mean_size": 15.1}, "rev-vdW-DF2 against r²SCAN+rVV10": {"on_each_member's_sign": {"agree": 3, "disagree": 0}, "on_each_pair's_order": {"agree": 3, "disagree": 0}, "mean_difference": -0.13, "mean_absolute_difference_as_percent_of_the_mean_size": 9.8, "mean_absolute_difference_in_changes_between_members_as_percent_of_their_mean_size": 7.5}, "ωB97M-V against r²SCAN+rVV10": {"on_each_member's_sign": {"agree": 3, "disagree": 0}, "on_each_pair's_order": {"agree": 3, "disagree": 0}, "mean_difference": -0.02, "mean_absolute_difference_as_percent_of_the_mean_size": 3.0, "mean_absolute_difference_in_changes_between_members_as_percent_of_their_mean_size": 11.3}, "RPBE against r²SCAN+rVV10": {"on_each_member's_sign": {"agree": 3, "disagree": 0}, "on_each_pair's_order": {"agree": 2, "disagree": 1}, "mean_difference": -0.413, "mean_absolute_difference_as_percent_of_the_mean_size": 31.3, "mean_absolute_difference_in_changes_between_members_as_percent_of_their_mean_size": 32.1}}}, {"quantity": "the saddle's energy from the gas, in eV", "methods_and_checks": ["Plane-wave PAW DFT on slabs in the DFT code, with no zero-point terms. A learned potential proposed the structures, r²SCAN+rVV10 converged them, and any other method is a single point on those. This sort of step missed our check against measurements. Against 4 measured apparent activation energies, of silanes with silica's OH and of water with Al–CH₃, with zero-point terms added, r²SCAN+rVV10 was off by 0.27 eV on average (31% of their mean size), and too low in 2. On the same structures the error was 0.26 eV (30%) in HSE06-D3(BJ), 0.28 eV (33%) in rev-vdW-DF2, 0.48 eV (56%) in RPBE. Of 5 differences over 0.3 eV between those cases, r²SCAN+rVV10 had the right sign in 3, and was off by 0.45 eV (55%) on average. One reference was measured in supercritical CO₂, and one is our slope through two measured rates. No barrier of a metal precursor, or on a nitride, was checked. As a rough test of energies, one molecule's ligand exchanges in r²SCAN+rVV10 released this share of a whole cycle's measured heat, which includes the film's condensation: 72% for Al₂O₃. RPBE has no dispersion term, so can put a state that dispersion binds, as it does a large adsorbed molecule, far too high. The methods' agreement is therefore also counted without it."], "members": [{"member": "Cl", "note": "Its own record lists a doubt. Its barrier is out of a deeper well, in which a bond has already changed.", "r²SCAN+rVV10": 0.5, "HSE06-D3(BJ)": 0.53, "rev-vdW-DF2": 0.48, "RPBE": 0.85, "ωB97M-V": 0.67}, {"member": "NEtMe", "r²SCAN+rVV10": 0.27, "HSE06-D3(BJ)": 0.28, "rev-vdW-DF2": 0.28, "RPBE": 0.43, "ωB97M-V": 0.46}, {"member": "NMe₂", "r²SCAN+rVV10": 0.21, "HSE06-D3(BJ)": 0.21, "rev-vdW-DF2": 0.22, "RPBE": 0.51, "ωB97M-V": 0.36}], "agreement": {"margin": 0.03, "all methods but RPBE": {"on_each_member's_sign": {"agree": 3, "disagree": 0}, "on_each_pair's_order": {"agree": 3, "disagree": 0}}, "all methods": {"on_each_member's_sign": {"agree": 3, "disagree": 0}, "on_each_pair's_order": {"agree": 2, "disagree": 1}}, "HSE06-D3(BJ) against r²SCAN+rVV10": {"on_each_member's_sign": {"agree": 3, "disagree": 0}, "on_each_pair's_order": {"agree": 3, "disagree": 0}, "mean_difference": 0.0133, "mean_absolute_difference_as_percent_of_the_mean_size": 4.1, "mean_absolute_difference_in_changes_between_members_as_percent_of_their_mean_size": 10.3}, "rev-vdW-DF2 against r²SCAN+rVV10": {"on_each_member's_sign": {"agree": 3, "disagree": 0}, "on_each_pair's_order": {"agree": 3, "disagree": 0}, "mean_difference": 0.0, "mean_absolute_difference_as_percent_of_the_mean_size": 4.1, "mean_absolute_difference_in_changes_between_members_as_percent_of_their_mean_size": 10.3}, "ωB97M-V against r²SCAN+rVV10": {"on_each_member's_sign": {"agree": 3, "disagree": 0}, "on_each_pair's_order": {"agree": 3, "disagree": 0}, "mean_difference": 0.17, "mean_absolute_difference_as_percent_of_the_mean_size": 52.0, "mean_absolute_difference_in_changes_between_members_as_percent_of_their_mean_size": 13.8}, "RPBE against r²SCAN+rVV10": {"on_each_member's_sign": {"agree": 3, "disagree": 0}, "on_each_pair's_order": {"agree": 2, "disagree": 1}, "mean_difference": 0.27, "mean_absolute_difference_as_percent_of_the_mean_size": 82.7, "mean_absolute_difference_in_changes_between_members_as_percent_of_their_mean_size": 65.5}}}, {"quantity": "the adsorption energy, in eV", "methods_and_checks": ["Plane-wave PAW DFT on slabs in the DFT code, with no zero-point terms. A learned potential proposed the structures, r²SCAN+rVV10 converged them, and any other method is a single point on those. This sort of step missed our check against measurements. Against 4 measured apparent activation energies, of silanes with silica's OH and of water with Al–CH₃, with zero-point terms added, r²SCAN+rVV10 was off by 0.27 eV on average (31% of their mean size), and too low in 2. On the same structures the error was 0.26 eV (30%) in HSE06-D3(BJ), 0.28 eV (33%) in rev-vdW-DF2, 0.48 eV (56%) in RPBE. Of 5 differences over 0.3 eV between those cases, r²SCAN+rVV10 had the right sign in 3, and was off by 0.45 eV (55%) on average. One reference was measured in supercritical CO₂, and one is our slope through two measured rates. No barrier of a metal precursor, or on a nitride, was checked. As a rough test of energies, one molecule's ligand exchanges in r²SCAN+rVV10 released this share of a whole cycle's measured heat, which includes the film's condensation: 72% for Al₂O₃. RPBE has no dispersion term, so can put a state that dispersion binds, as it does a large adsorbed molecule, far too high. The methods' agreement is therefore also counted without it."], "members": [{"member": "Cl", "note": "Its own record lists a doubt. Its barrier is out of a deeper well, in which a bond has already changed.", "r²SCAN+rVV10": -0.47, "HSE06-D3(BJ)": -0.46, "rev-vdW-DF2": -0.43, "RPBE": -0.21, "ωB97M-V": -0.48}, {"member": "NEtMe", "r²SCAN+rVV10": -0.59, "HSE06-D3(BJ)": -0.6, "rev-vdW-DF2": -0.53, "RPBE": -0.06, "ωB97M-V": -0.56}, {"member": "NMe₂", "note": "In its adsorbed state a bond of the surface's own has already changed.", "r²SCAN+rVV10": -0.59, "HSE06-D3(BJ)": -0.6, "rev-vdW-DF2": -0.52, "RPBE": -0.21, "ωB97M-V": -0.56}], "agreement": {"margin": 0.03, "all methods but RPBE": {"on_each_member's_sign": {"agree": 3, "disagree": 0}, "on_each_pair's_order": {"agree": 2, "disagree": 0, "too_close_to_tell": 1}}, "all methods": {"on_each_member's_sign": {"agree": 3, "disagree": 0}, "on_each_pair's_order": {"agree": 0, "disagree": 1, "too_close_to_tell": 2}}, "HSE06-D3(BJ) against r²SCAN+rVV10": {"on_each_member's_sign": {"agree": 3, "disagree": 0}, "on_each_pair's_order": {"agree": 2, "disagree": 0, "too_close_to_tell": 1}, "mean_difference": -0.00333, "mean_absolute_difference_as_percent_of_the_mean_size": 1.8, "mean_absolute_difference_in_changes_between_members_as_percent_of_their_mean_size": 16.7}, "rev-vdW-DF2 against r²SCAN+rVV10": {"on_each_member's_sign": {"agree": 3, "disagree": 0}, "on_each_pair's_order": {"agree": 2, "disagree": 0, "too_close_to_tell": 1}, "mean_difference": 0.0567, "mean_absolute_difference_as_percent_of_the_mean_size": 10.3, "mean_absolute_difference_in_changes_between_members_as_percent_of_their_mean_size": 25.0}, "ωB97M-V against r²SCAN+rVV10": {"on_each_member's_sign": {"agree": 3, "disagree": 0}, "on_each_pair's_order": {"agree": 2, "disagree": 0, "too_close_to_tell": 1}, "mean_difference": 0.0167, "mean_absolute_difference_as_percent_of_the_mean_size": 4.2, "mean_absolute_difference_in_changes_between_members_as_percent_of_their_mean_size": 33.3}, "RPBE against r²SCAN+rVV10": {"on_each_member's_sign": {"agree": 3, "disagree": 0}, "on_each_pair's_order": {"agree": 0, "disagree": 1, "too_close_to_tell": 2}, "mean_difference": 0.39, "mean_absolute_difference_as_percent_of_the_mean_size": 70.9, "mean_absolute_difference_in_changes_between_members_as_percent_of_their_mean_size": 225.0}}}, {"quantity": "the reaction energy, in eV", "methods_and_checks": ["Plane-wave PAW DFT on slabs in the DFT code, with no zero-point terms. A learned potential proposed the structures, r²SCAN+rVV10 converged them, and any other method is a single point on those. This sort of step missed our check against measurements. Against 4 measured apparent activation energies, of silanes with silica's OH and of water with Al–CH₃, with zero-point terms added, r²SCAN+rVV10 was off by 0.27 eV on average (31% of their mean size), and too low in 2. On the same structures the error was 0.26 eV (30%) in HSE06-D3(BJ), 0.28 eV (33%) in rev-vdW-DF2, 0.48 eV (56%) in RPBE. Of 5 differences over 0.3 eV between those cases, r²SCAN+rVV10 had the right sign in 3, and was off by 0.45 eV (55%) on average. One reference was measured in supercritical CO₂, and one is our slope through two measured rates. No barrier of a metal precursor, or on a nitride, was checked. As a rough test of energies, one molecule's ligand exchanges in r²SCAN+rVV10 released this share of a whole cycle's measured heat, which includes the film's condensation: 72% for Al₂O₃. RPBE has no dispersion term, so can put a state that dispersion binds, as it does a large adsorbed molecule, far too high. The methods' agreement is therefore also counted without it."], "members": [{"member": "Cl", "note": "Its own record lists a doubt. Its barrier is out of a deeper well, in which a bond has already changed.", "r²SCAN+rVV10": 1.32, "HSE06-D3(BJ)": 1.37, "rev-vdW-DF2": 1.26, "RPBE": 1.26, "ωB97M-V": 1.32}, {"member": "NEtMe", "note": "In RPBE another of its products lies lower.", "r²SCAN+rVV10": 0.22, "HSE06-D3(BJ)": 0.22, "rev-vdW-DF2": 0.22, "RPBE": -0.24, "ωB97M-V": 0.22}, {"member": "NMe₂", "note": "In RPBE another of its products lies lower.", "r²SCAN+rVV10": 0.17, "HSE06-D3(BJ)": 0.17, "rev-vdW-DF2": 0.19, "RPBE": -0.04, "ωB97M-V": 0.13}], "agreement": {"margin": 0.03, "all methods but RPBE": {"on_each_member's_sign": {"agree": 3, "disagree": 0}, "on_each_pair's_order": {"agree": 2, "disagree": 0, "too_close_to_tell": 1}}, "all methods": {"on_each_member's_sign": {"agree": 1, "disagree": 2}, "on_each_pair's_order": {"agree": 2, "disagree": 1}}, "HSE06-D3(BJ) against r²SCAN+rVV10": {"on_each_member's_sign": {"agree": 3, "disagree": 0}, "on_each_pair's_order": {"agree": 3, "disagree": 0}, "mean_difference": 0.0167, "mean_absolute_difference_as_percent_of_the_mean_size": 2.9, "mean_absolute_difference_in_changes_between_members_as_percent_of_their_mean_size": 4.3}, "rev-vdW-DF2 against r²SCAN+rVV10": {"on_each_member's_sign": {"agree": 3, "disagree": 0}, "on_each_pair's_order": {"agree": 2, "disagree": 0, "too_close_to_tell": 1}, "mean_difference": -0.0133, "mean_absolute_difference_as_percent_of_the_mean_size": 4.7, "mean_absolute_difference_in_changes_between_members_as_percent_of_their_mean_size": 7.0}, "ωB97M-V against r²SCAN+rVV10": {"on_each_member's_sign": {"agree": 3, "disagree": 0}, "on_each_pair's_order": {"agree": 3, "disagree": 0}, "mean_difference": -0.0133, "mean_absolute_difference_as_percent_of_the_mean_size": 2.3, "mean_absolute_difference_in_changes_between_members_as_percent_of_their_mean_size": 3.5}, "RPBE against r²SCAN+rVV10": {"on_each_member's_sign": {"agree": 1, "disagree": 2}, "on_each_pair's_order": {"agree": 2, "disagree": 1}, "mean_difference": -0.243, "mean_absolute_difference_as_percent_of_the_mean_size": 42.7, "mean_absolute_difference_in_changes_between_members_as_percent_of_their_mean_size": 34.8}}}]}